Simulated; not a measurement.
{"formula": "Ta2WO6", "space_group": "P4_2/mnm", "property": "Bader charges", "method": {"name": "r²SCAN+U (U = 3 eV on W), with Bader's analysis of the density", "program": "our DFT code", "known_error": "In our tests on over 100 crystals, our DFT code's and VASP's mean charges of an element differed by 0.01 e in the median, and by about 0.3 e at most, in perchlorates, where our DFT code's match a calculation with all the electrons."}, "notes": ["A Bader charge is not an oxidation state: in a salt it's usually smaller, and in an alloy it also counts how the atoms share the space.", "Our own script averages the atoms' charges, and gives any maximum of the density on a bond between two like atoms of a non-metal or metalloid to those atoms.", "The values leave out spin–orbit coupling.", "The remaining notes are on the crystal's structure and ground state.", "The gap in r²SCAN+U may be too narrow, but a U on Mo or W can also open a gap in a crystal that is really a metal.", "The magnetic orders were compared without spin–orbit coupling, which is strong on W, and can change which is lowest.", "r²SCAN+U can choose the wrong magnetic order, or give one to a crystal that really has none."], "caution": "The crystal's structure or ground state is in some doubt; see the notes after the results.", "values": {"mean_charges_e": {"Ta": 2.9, "W": 1.85, "O": -1.28}, "mean_basin_volumes_Å3": {"Ta": 9.2, "W": 13.6, "O": 12.5}}, "structure": {"cell": {"a": 4.942, "c": 8.745}, "sites": [["Ta", "4e", 0, 0, 0.3221], ["W", "2a", 0, 0, 0], ["O", "4f", 0.3119, 0.3119, 0], ["O", "8j", 0.2835, 0.2835, 0.3264]], "relaxed_in": "r²SCAN+U (U = 3 eV on W)", "starting_structure": "a guess, made by putting other elements into a known structure and scaling its cell"}, "ground_state": {"method": "r²SCAN+U", "program": "our DFT code", "energy_above_hull_meV_per_atom": 150, "magnetic_order": "antiferromagnetic"}, "notes_on_the_results": {"notes": ["The remaining notes are on the crystal's structure and ground state.", "The lowest calculated mixture of competing phases rests on the fitted energy of W, with which that metal's compounds are usually off by 0.1 eV for each of its atoms, and seldom by over 0.3. Alloys and other metal-rich compounds of W are left out in r²SCAN+U, and one of them might lower the mixture."]}, "run_times": {"this_property": ["Our DFT code, r²SCAN+U single point with Bader charges (18 atoms, 192 k-points, spin-polarised): 24 s on 16 vCPUs (AMD EPYC)."]}}